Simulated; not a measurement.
{"formula": "Sr2PtSbN", "space_group": "P4/mmm", "property": "electric field gradients and quadrupole couplings", "method": {"name": "r²SCAN+rVV10", "program": "dft", "known_error": "In our tests on 74 crystals, 83 quadrupole couplings of various elements lay typically 10% from the measured ones, and within 25% four times in five, though small ones can be far off."}, "notes": ["The gradients are for atoms at rest. Vzz is the tensor's principal value of largest size. A coupling is the size of eQVzz/h, for the isotope's tabulated quadrupole moment Q (Stone, IAEA, INDC(NDS)-0833, 2021).", "Spin–orbit coupling is left out, which can move the gradients at and beside Pt and Sb. In our tests it moved some heavy elements' by next to nothing, and Bi's in Bi₂Se₃ by over half."], "caution": "Some of these results are doubtful; see the notes after them.", "values": {"sites": {"Sr": {"Vzz_1e21_V_per_m2": 3.44, "asymmetry": 0.44, "isotope": "87Sr", "quadrupole_coupling_size_MHz": 25.4, "highest_NQR_line_MHz": 4.17}, "Pt": {"Vzz_1e21_V_per_m2": null}, "Sb": {"Vzz_1e21_V_per_m2": 33.0, "asymmetry": 0.0, "Vzz_axis": "along c (towards a neighbouring Sb)", "isotope": "121Sb", "quadrupole_coupling_size_MHz": 433, "highest_NQR_line_MHz": 130}, "N": {"Vzz_1e21_V_per_m2": -2.48, "asymmetry": 0.0, "isotope": "14N", "quadrupole_coupling_size_MHz": 1.23, "highest_NQR_line_MHz": 0.919}}}, "structure": {"cell": {"a": 5.672, "c": 3.762}, "sites": [["Sr", "2e", 0, 0.5, 0.5], ["Pt", "1a", 0, 0, 0], ["Sb", "1c", 0.5, 0.5, 0], ["N", "1b", 0, 0, 0.5]], "relaxed_in": "r²SCAN+rVV10", "starting_structure": "a calculated one from the Alexandria database"}, "ground_state": {"method": "r²SCAN+rVV10", "program": "dft", "energy_above_hull_meV_per_atom": 92, "magnetic_order": "none"}, "notes_on_the_results": {"notes": ["In 10²¹ V/m², Vzz comes out as −49.3 (asymmetry 0.00) at Pt. That isn't given as a value, since it's what is left of large parts that cancel, on which our codes have disagreed.", "By Löwdin's projections, Sb's p orbital along the axis of Vzz holds 1.06 electrons, and the two across it 1.36 each on average. These counts move charge from anions to cations, so they compare only between sites with like neighbours, and to about 0.03 electron. In our tests such counts followed large changes of a gradient, but not always those of about 10%.", "At Sr and N, a coarser mesh of k-points may change the gradient by up to a quarter, or by 0.04 × 10²¹ V/m² where it is small."]}, "run_times": {"this_property": ["r²SCAN+rVV10 single point with electric field gradients (5 atoms, 3,000 k-points): 12 s on 16 vCPUs (Intel Xeon).", "r²SCAN+rVV10 single point with electric field gradients (5 atoms, 1,536 k-points): 26 s on 4 vCPUs (Intel Xeon).", "r²SCAN+rVV10 single point (5 atoms, 720 k-points): 21 s on 4 vCPUs (Intel Xeon).", "Together these used 6.3 vCPU-minutes."]}}